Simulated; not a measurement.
{"formula": "Ca3Tm2UN6", "space_group": "C2/m", "property": "orbital make-up of the electronic states", "method": {"name": "r²SCAN, with Löwdin's projections of the states", "program": "our DFT code", "known_error": "In our tests on 61 crystals, our DFT code and VASP agreed within 0.05 eV on a centre and 1 point on a share nine times in ten, but another choice of orbitals often changes a share by 10 to 60% of itself, and typically moves a centre by 0.1 eV, or by 0.3 for an early metal's d and 0.7 for a metal's p."}, "notes": ["Our DFT code projects the states on free atoms' orbitals, made orthogonal by Löwdin's method, and our own script averages over energy, so counts and shares are approximate.", "A shell's centre is the mean energy of the middle 80% of its filled states, over all its element's atoms, and its marks are the means around their 10% and 90% points. Its count includes its share of the bonds, so a formally empty shell has one too.", "What a shell has below the lowest energy that is counted, as in the 2s bands of N, O and F, is left out, so its count can be short.", "Energies are from the valence-band top, and states are counted down to −12 eV. A shell may have gaps between its marks, so its centre is a mean and needn't be a level. Weight in a distant band can pull a mark far out, and the centre too.", "In reality the 5f states of U are much changed by spin–orbit coupling and by correlation, which are left out, so their figures are only a rough guide.", "The shares of the highest filled and the lowest empty state are means over any states that are degenerate with them. Those within 0.3 eV can differ, since a flatter band nearby can outweigh that state.", "The rest of the states lies in shells that aren't named, such as most elements' outer s, or in no orbital, as between the atoms. Most metals' empty p shells aren't projected on, so their neighbours' counts and shares take in part of that weight.", "The empty d shell of Ca is projected on for the shares, and not for the counts.", "The d shells of Ca, Tm and U are wide enough to take in part of the neighbours' states, so their weight in the filled states can be too high.", "The remaining notes are on the crystal's structure and ground state.", "Tm is calculated as trivalent, with its 4f electrons held in the core, so their moment and levels are left out. Its PAW file is pslibrary's, regenerated with an added f projector that was set by agreement with VASP.", "Tm's empty 4f level may really lie below the conduction band, and narrow the gap.", "In our tests against measurement, r²SCAN bound U₂N₃ too strongly, by 0.12 to 0.15 eV per atom, though it had UN's formation energy right.", "The gap in r²SCAN is typically 20 to 30% too narrow, by our tests.", "With spin–orbit coupling a gap in r²SCAN is usually too narrow, so it needn't be nearer the real one than the gap without.", "The ground state's values with spin–orbit coupling are our DFT code's without it, plus the changes that VASP finds in r²SCAN, since our DFT code can't add it with our PAW files that hold 4f electrons in the core."], "caution": "The crystal's structure or ground state is in some doubt; see the notes after the results.", "values": {"filled_shells": {"Tm 5d": {"electrons_per_atom": 1.6, "centre_eV": -1.84, "lower_mark_eV": -7.6, "upper_mark_eV": -0.5}, "U 6d": {"electrons_per_atom": 2.0, "centre_eV": -2.32, "lower_mark_eV": -3.3, "upper_mark_eV": -1.4}, "U 5f": {"electrons_per_atom": 2.6, "centre_eV": -0.97, "lower_mark_eV": -3.2, "upper_mark_eV": -0.2}, "N 2p": {"electrons_per_atom": 4.3, "centre_eV": -1.33, "lower_mark_eV": -2.7, "upper_mark_eV": -0.3}}, "shares_within_0.3_eV_of_the_valence_band_top_percent": {"N 2p": 72, "U 5f": 9, "Ca 3d": 9, "Tm 5d": 3, "the rest": 6}, "shares_within_0.3_eV_of_the_conduction_band_bottom_percent": {"U 5f": 88, "Ca 3d": 5, "Tm 5d": 5, "N 2p": 2, "the rest": 1}, "shares_of_the_highest_filled_state_percent": {"N 2p": 66, "U 5f": 19, "Tm 5d": 5, "Ca 3d": 4, "the rest": 6}, "shares_of_the_lowest_empty_state_percent": {"U 5f": 75, "Ca 3d": 13, "Tm 5d": 9, "N 2p": 2, "U 6d": 1, "the rest": 1}}, "structure": {"cell": {"a": 5.931, "b": 10.278, "c": 5.994, "beta": 109.27}, "sites": [["Ca", "2a", 0, 0, 0], ["Ca", "4g", 0, 0.3318, 0], ["Tm", "4h", 0, 0.1667, 0.5], ["U", "2d", 0, 0.5, 0.5], ["N", "4i", 0.2596, 0, 0.7143], ["N", "8j", 0.23, 0.3428, 0.7188]], "relaxed_in": "r²SCAN", "starting_structure": "a calculated one from the Alexandria database"}, "ground_state": {"method": "r²SCAN", "program": "our DFT code", "energy_above_hull_meV_per_atom": 0, "magnetic_order_without_4f_moments": "none"}, "notes_on_the_results": {"notes": ["The remaining notes are on the crystal's structure and ground state.", "The ground state's band edges weren't searched for again with spin–orbit coupling, so its gap with that may be too wide."]}, "run_times": {"this_property": ["Our DFT code, r²SCAN single point with density of states, 2 runs (12 atoms, 5×5×5 k-mesh, 1,210-point k-mesh for the density of states): 35 to 47 s each on 16 vCPUs (Intel Xeon).", "Of these, the runs added for the analysis of the shells (methods run: r²SCAN) used 13 vCPU-minutes.", "Of these, the runs added for the analysis of the band edges (methods run: r²SCAN) used 9.3 vCPU-minutes.", "A calculation may also rest on runs that weren't added for it."]}}